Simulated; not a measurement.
{"formula": "ScHf2NiIr2Al3", "space_group": "Amm2", "property": "electric field gradients and quadrupole couplings", "method": {"name": "r²SCAN", "program": "our DFT code", "known_error": "These runs use's own PAW data, which differ from the ground state's."}, "notes": ["The gradients are for atoms at rest. Vzz is the tensor's principal value of largest size. A coupling is the size of eQVzz/h, for the isotope's tabulated quadrupole moment Q (Stone, IAEA, INDC(NDS)-0833, 2021). A site's number counts its element's sites in the structure's order.", "Spin–orbit coupling is left out, which can move the gradients at and beside Hf and Ir. In our tests it moved some heavy elements' by next to nothing, and Bi's in Bi₂Se₃ by over half."], "caution": "Some of these results are doubtful; see the notes after them.", "values": {"sites": {"Sc": {"Vzz_1e21_V_per_m2": 2.91, "asymmetry": 0.06, "isotope": "45Sc", "quadrupole_coupling_size_MHz": 15.5, "highest_NQR_line_MHz": 3.32}, "Hf": {"Vzz_1e21_V_per_m2": 17.7, "asymmetry": 0.23, "isotope": "177Hf", "quadrupole_coupling_size_MHz": 1443, "highest_NQR_line_MHz": 308}, "Ni": {"Vzz_1e21_V_per_m2": 3.81, "asymmetry": 0.12, "isotope": "61Ni", "quadrupole_coupling_size_MHz": 14.9, "highest_NQR_line_MHz": 7.48}, "Ir": {"Vzz_1e21_V_per_m2": 39.5, "asymmetry": 0.05, "Vzz_axis": "along a", "isotope": "191Ir", "quadrupole_coupling_size_MHz": 779, "highest_NQR_line_MHz": 390}, "Al1": {"Vzz_1e21_V_per_m2": 1.02, "asymmetry": 0.42, "isotope": "27Al", "quadrupole_coupling_size_MHz": 3.61, "highest_NQR_line_MHz": 1.05}, "Al2": {"Vzz_1e21_V_per_m2": 1.02, "asymmetry": 0.23, "isotope": "27Al", "quadrupole_coupling_size_MHz": 3.62, "highest_NQR_line_MHz": 1.08}}}, "structure": {"cell": {"a": 3.359, "b": 12.356, "c": 7.141}, "sites": [["Sc", "2a", 0, 0, 0], ["Hf", "4d", 0, 0.2012, 0.3957], ["Ni", "2a", 0, 0, 0.5895], ["Ir", "4e", 0.5, 0.1696, 0.0988], ["Al", "2b", 0.5, 0, 0.343], ["Al", "4e", 0.5, 0.123, 0.7222]], "relaxed_in": "r²SCAN", "starting_structure": "a calculated one from the Open Quantum Materials Database"}, "ground_state": {"method": "r²SCAN", "program": "our DFT code", "energy_above_hull_meV_per_atom": 28, "magnetic_order": "none"}, "notes_on_the_results": {"notes": ["By Löwdin's projections in our DFT code, Ir's d orbitals hold 8.05 electrons, and dxy + dx²−y² − (dxz + dyz)/2 − dz² is +0.03, with z along the axis of Vzz. These counts move charge from anions to cations, so they compare only between sites with like neighbours, and to about 0.03 electron. A positive imbalance makes Vzz more positive, but uneven p orbitals, which aren't counted, often outweigh it.", "The gradient at Ir is less sure than the known error says.", "The gradient at Ni is less sure than the known error says. In our repeats of gradients over 0.3 × 10²¹ V/m² that passed our other checks, our DFT code's and VASP's sizes differed by over a quarter at 17 of 48 sites of Ni, against 4% of the sites of most other elements.", "At Sc, Hf, Ni, Al1 and Al2, a coarser mesh of k-points may change the gradient by up to a quarter, or by 0.04 × 10²¹ V/m² where it is small."]}, "run_times": {"this_property": ["Our DFT code, r²SCAN single point with electric field gradients (9 atoms, 2,688 k-points): 2.1 min on 4 vCPUs (Intel Xeon).", "Our DFT code, r²SCAN single point with electric field gradients on a coarser k-mesh as a check (9 atoms, 1,260 k-points): 2.1 min on 4 vCPUs (Intel Xeon).", "Our DFT code, r²SCAN single point (9 atoms, 600 k-points): 55 s on 4 vCPUs (AMD EPYC).", "Together these used 21 vCPU-minutes."]}}